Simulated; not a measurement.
{"formula": "Ca5Cu2Zn", "space_group": "I4/mcm", "property": "electric field gradients and quadrupole couplings", "method": {"name": "r²SCAN", "program": "dft", "known_error": "In our tests on 74 crystals, 83 quadrupole couplings of various elements lay typically 10% from the measured ones, and within 25% four times in five, though small ones can be far off."}, "notes": ["The gradients are for atoms at rest. Vzz is the tensor's principal value of largest size. A coupling is the size of eQVzz/h, for the isotope's tabulated quadrupole moment Q (Stone, IAEA, INDC(NDS)-0833, 2021). A site's number counts its element's sites in the structure's order."], "caution": "Some of these results are doubtful; see the notes after them.", "values": {"sites": {"Ca1": {"Vzz_1e21_V_per_m2": 1.06, "asymmetry": 0.0, "isotope": "43Ca", "quadrupole_coupling_size_MHz": 1.05, "highest_NQR_line_MHz": 0.225}, "Ca2": {"Vzz_1e21_V_per_m2": 0.54, "asymmetry": 0.23, "isotope": "43Ca", "quadrupole_coupling_size_MHz": 0.535, "highest_NQR_line_MHz": 0.114}, "Cu": {"Vzz_1e21_V_per_m2": -2.38, "asymmetry": 0.3, "Vzz_axis": "at right angles to c (towards a neighbouring Cu)", "isotope": "63Cu", "quadrupole_coupling_size_MHz": 12.7, "highest_NQR_line_MHz": 6.43}, "Zn": {"Vzz_1e21_V_per_m2": -1.23, "asymmetry": 0.0, "isotope": "67Zn", "quadrupole_coupling_size_MHz": 3.63, "highest_NQR_line_MHz": 1.09}}}, "structure": {"cell": {"a": 7.781, "c": 14.647}, "sites": [["Ca", "4c", 0, 0, 0], ["Ca", "16l", 0.171, 0.671, 0.1419], ["Cu", "8h", 0.389, 0.889, 0], ["Zn", "4a", 0, 0, 0.25]], "relaxed_in": "r²SCAN", "starting_structure": "a calculated one from the Alexandria database"}, "ground_state": {"method": "r²SCAN", "program": "dft", "energy_above_hull_meV_per_atom": 3, "magnetic_order": "none"}, "notes_on_the_results": {"notes": ["By Löwdin's projections, Cu's d orbitals hold 9.78 electrons, and dxy + dx²−y² − (dxz + dyz)/2 − dz² is 0.00, with z along the axis of Vzz. These counts move charge from anions to cations, so they compare only between sites with like neighbours, and to about 0.03 electron. A positive imbalance makes Vzz more positive, but uneven p orbitals, which aren't counted, often outweigh it.", "At Ca1, Ca2 and Zn, a coarser mesh of k-points may change the gradient by up to a quarter, or by 0.04 × 10²¹ V/m² where it is small."]}, "run_times": {"this_property": ["r²SCAN single point with electric field gradients (16 atoms, 432 k-points): 19 s on 16 vCPUs (AMD EPYC).", "r²SCAN single point with electric field gradients (16 atoms, 200 k-points): 33 s on 4 vCPUs (AMD EPYC).", "r²SCAN single point (16 atoms, 200 k-points): 50 s on 4 vCPUs (AMD EPYC).", "Together these used 11 vCPU-minutes."]}}